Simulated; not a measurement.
{"formula": "CaCoRhB2", "space_group": "I-4m2", "property": "optical response and colour of a metal", "method": {"name": "r²SCAN", "program": "dft", "known_error": "In our tests on 21 metals, its reflectance near 633 nm missed the measured one by 4 percentage points in the median, but by 19 to 28 in copper, TiN and AuAl₂, and in an earlier test by 38 in VN."}, "notes": ["The spectrum is that of independent particles, without local fields or spin–orbit coupling. The free electrons' damping isn't calculated, but taken as 0.1 eV. The transitions between bands are smeared by 0.1 eV, and their lifetimes, which would smooth peaks and dips, are left out.", "A reflectance is a flat surface's at normal incidence, and the colour is that of its mirror reflection in daylight. They and ε are means over polarisations. The film is free-standing and has that mean ε, and the sunlight is AM1.5G. The sphere is far smaller than the wavelength, and a value for a range is a mean over photon energy. The dip is the lowest clear local minimum from 390 to 750 nm, and its place is only rough.", "The lowest plasmon is taken as the first energy at which ε₁ rises through zero with an ε₂ under 2, or under 5 if that zero is sharp. The strongest peak of energy loss can lie far higher. Over 8 eV ε₁ often grazes zero, so the plasmon can be many eV wide, and another zero could have counted. Its energy hasn't been tested against measurement.", "The remaining notes are on the crystal's structure and ground state.", "r²SCAN puts the magnetic metals Cr, Fe and Co too low in energy beside many of their compounds, so one that has been made can seem unstable, most of all where that element is among its competing phases."], "values": {"unscreened_plasma_energy_of_free_electrons_eV": 2.24, "least_unscreened_plasma_energy_over_polarisations_eV": 1.7, "polarisation_of_plasmon_and_onset": "across c", "lowest_plasmon_eV": 14.54, "interband_onset_eV": null, "reflectance_percent": {"450 nm": 32, "550 nm": 39, "633 nm": 45, "650 nm": 45}, "permittivity_at_633_nm": {"ε1": 0.51, "ε2": 13}, "dip_in_reflectance": {"wavelength_nm": 420, "reflectance_percent": 32}, "interband_ε2": {"0.5 eV": 61, "0.75 eV": 35, "1 eV": 28, "1.25 eV": 17, "1.5 eV": 14, "2 eV": 13, "3 eV": 7.5, "5 eV": 6.7}, "colour_CIELAB": {"L*": 70, "a*": 2, "b*": 10, "C*": 10}, "sunlight_absorbed_by_an_opaque_piece_percent": 52, "daylight_through_a_10_nm_film_percent": 40, "width_of_hyperbolic_range_eV": 0.0, "absorption_of_a_small_sphere_in_water_um2_per_um3": {"400 to 700 nm": 18, "700 to 1350 nm": 9.1}, "mean_interband_ε2_from_800_to_2500_nm": 28}, "structure": {"cell": {"a": 3.712, "c": 9.841}, "sites": [["Ca", "2a", 0, 0, 0], ["Co", "2c", 0, 0.5, 0.25], ["Rh", "2d", 0, 0.5, 0.75], ["B", "4e", 0, 0, 0.3343]], "relaxed_in": "r²SCAN", "starting_structure": "a calculated one from the Alexandria database"}, "ground_state": {"method": "r²SCAN", "program": "dft", "energy_above_hull_meV_per_atom": 71, "magnetic_order": "none"}, "notes_on_the_results": {"notes": ["The free electrons' plasma energy is 2.24 eV (2.5 across c and 1.7 along c). The plasmon is given for light polarised across c, where the crystal conducts best. That polarisation's ε₁ first rises through zero at 0.77 eV, but with an ε₂ of 38 that is too damped to count as a plasmon. The lowest zero that is sharp, or has little loss, is the plasmon at 14.54 eV.", "Up to 8 eV, the mean ε₂ of the transitions between bands has a local peak of 12 at 3.8 eV. For light polarised across c, the ε₂ of the transitions between bands is already over 1 at 0.3 eV, the lowest energy that is looked at, so no onset is given. A clear window, in which it stays under 1 just above the plasmon, is looked for only where the plasmon lies under 5 eV.", "At 633 nm, by axis, ε is −1.5 + 16i across c and 4.5 + 7.7i along c. Depending on the polarisation, it reflects 52% across c and 31% along c, a contrast of 21 points.", "Between 0.5 and 5 eV, a small sphere of it in water absorbs with its most prominent peak at 1.49 eV, where its cross-section for each volume is 15 μm² per μm³ and ε is −1.9 + 4.7i for the polarisation that absorbs most. By 5 eV that cross-section has risen further, to 57. The sphere's plasmon needs ε₁ near −3.5 and a small ε₂.", "From 4.38 eV to 5.83 eV, ε₁ is negative for one polarisation and positive for another, and that is the widest of several such stretches. But to count as hyperbolic it has to be larger in size than ε₂ in both, and no such range is 0.05 eV wide. Within that stretch it comes nearest at 4.68 eV, where ε is −2.7 + 7.3i across c and 2.6 + 5.7i along c."]}, "run_times": {"this_property": ["r²SCAN single point with independent-particle optics (5 atoms, 864 k-points, 63 bands, k·p interpolation between the k-points): 43 s on 4 vCPUs (AMD EPYC)."]}}